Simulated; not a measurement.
{"material": "amorphous Mg₀.₆Ga₀.₄O₁.₂ on monolayer WSe₂", "family": "amorphous insulators on monolayer channels", "design": {"channel": "WSe2", "host": "Mg", "guest": "Ga", "share": 0.4, "nitrogen": 0}, "what": "one cell of amorphous Mg₀.₆Ga₀.₄O₁.₂", "formula": "Ga24Mg36O72", "method": "Quenched from the melt with the learned potential PET-MAD, which also gave the vibrations, and relaxed with its cell in r²SCAN (our DFT code). The gap with vibrations is from one snapshot, so its difference from the gap at rest is noisy. A gap is at Γ. It passes over one filled level for every 20 anions, and up to as many empty ones that are spread over fewer than ten atoms. The optical permittivity is from r²SCAN in VASP.", "check_against_measurements": {"summary": "This method failed its check, against 20 barriers for holes by photoemission on MoS₂ and WS₂ of one or more layers. A change of insulator was 1.31 eV off (root mean square), where 0.5 was allowed and predicting no change gives 1.28. The values were 1.0 eV off, and the worst, one each of TiO₂ and ZnO, 2.5 eV. Three changes of channel on silica were 0.95 eV off, against 0.57. Six conduction edges by internal photoemission were from 0.4 eV too low to 1.4 eV too high. These figures are from before hydrogen was tethered to the anions in the melt. The channel's gap, which the barrier for electrons subtracts, is unchecked, as are the density, the permittivity and the bonds.", "properties": {}}, "caveats": ["By our own rule, a cell is partly crystallised if its cations' strongest Bragg peak is over half a perfect crystal's. Glassy ones have 0.15 to 0.4 of it, and some lie between.", "The hybrid's gaps of these glasses can miss those of real films by about 2 eV either way. Silica's is 9.9 eV against a measured 8.9 (Afanas'ev and Stesmans, 2000)."], "quench_ps": 14.4, "partly_crystallised": false, "density_g_cm3": 3.89, "optical_permittivity_zz": 3.087, "gap_ev": {"r2scan": 3.127, "hse06": 4.201, "dielectric_dependent_pbe0": 5.644, "dielectric_dependent_pbe0_with_vibrations": 5.353}, "cations": {"Ga": {"anions_around": 4.167, "median_bond_angstrom": 1.861}, "Mg": {"anions_around": 4.778, "median_bond_angstrom": 2.036}}, "largest_force_left_ev_angstrom": 0.425, "structure_from_learned_potential": {"lattice_angstrom": [[11.843, 0.0, 0.0], [0.0, 11.843, 0.0], [0.0, 0.0, 11.843]], "sites_fractional": [["Mg", 0.084, 0.0466, 0.7806], ["O", 0.27, 0.7881, 0.0832], ["Mg", 0.3358, 0.1896, 0.6538], ["Mg", 0.336, 0.7113, 0.7352], ["O", 0.4044, 0.6808, 0.9077], ["O", 0.6139, 0.794, 0.9385], ["Ga", 0.4683, 0.821, 0.9004], ["O", 0.1237, 0.7937, 0.9119], ["O", 0.978, 0.566, 0.442], ["O", 0.9042, 0.0471, 0.8317], ["Mg", 0.8827, 0.744, 0.125], ["Mg", 0.045, 0.2134, 0.0875], ["Ga", 0.5941, 0.1521, 0.7153], ["O", 0.112, 0.8995, 0.2256], ["O", 0.257, 0.3676, 0.839], ["O", 0.1744, 0.3899, 0.4075], ["Mg", 0.5572, 0.0202, 0.497], ["Ga", 0.0692, 0.6841, 0.8128], ["O", 0.8858, 0.1321, 0.6117], ["O", 0.5114, 0.0986, 0.3599], ["Mg", 0.6478, 0.8032, 0.5886], ["Mg", 0.1191, 0.5612, 0.1345], ["Mg", 0.824, 0.6335, 0.4056], ["O", 0.5171, 0.8603, 0.5052], ["Mg", 0.1891, 0.2153, 0.8786], ["Mg", 0.0503, 0.7433, 0.2934], ["Ga", 0.6158, 0.1774, 0.2764], ["O", 0.647, 0.0868, 0.1451], ["O", 0.7924, 0.6284, 0.8028], ["O", 0.5913, 0.6581, 0.6446], ["Mg", 0.8013, 0.0139, 0.6991], ["Mg", 0.1349, 0.4674, 0.7764], ["O", 0.8855, 0.7563, 0.2966], ["O", 0.4132, 0.8617, 0.7608], ["Mg", 0.4083, 0.3404, 0.2943], ["O", 0.8779, 0.3399, 0.4492], ["O", 0.5692, 0.6075, 0.1106], ["O", 0.2139, 0.6178, 0.7837], ["O", 0.0099, 0.4636, 0.2147], ["Mg", 0.7623, 0.2112, 0.5329], ["O", 0.7579, 0.8546, 0.7057], ["O", 0.0944, 0.0945, 0.9621], ["O", 0.483, 0.2638, 0.6984], ["O", 0.3363, 0.7702, 0.3368], ["O", 0.6459, 0.2569, 0.9825], ["Mg", 0.9908, 0.0155, 0.2265], ["Ga", 0.8272, 0.8708, 0.3883], ["Mg", 0.7313, 0.7729, 0.8382], ["O", 0.9288, 0.9927, 0.3919], ["O", 0.8029, 0.5521, 0.5877], ["Mg", 0.2884, 0.1586, 0.1229], ["Ga", 0.691, 0.5537, 0.7043], ["Ga", 0.2951, 0.4181, 0.514], ["O", 0.0433, 0.7009, 0.1294], ["Ga", 0.2212, 0.8869, 0.3348], ["Ga", 0.9921, 0.0584, 0.5253], ["Mg", 0.5812, 0.5348, 0.2558], ["O", 0.2702, 0.7776, 0.5997], ["O", 0.25, 0.5405, 0.0411], ["Mg", 0.8738, 0.5229, 0.9145], ["O", 0.789, 0.7691, 0.5003], ["Mg", 0.1526, 0.2349, 0.3572], ["O", 0.0853, 0.18, 0.4947], ["O", 0.6832, 0.9216, 0.3483], ["O", 0.7465, 0.5228, 0.3031], ["Ga", 0.6606, 0.9411, 0.1983], ["Ga", 0.3788, 0.8899, 0.1192], ["O", 0.3184, 0.0051, 0.201], ["O", 0.6212, 0.4439, 0.7905], ["O", 0.7407, 0.8319, 0.1219], ["Ga", 0.9191, 0.4566, 0.5433], ["Ga", 0.0805, 0.4956, 0.3512], ["O", 0.4054, 0.4936, 0.2227], ["Ga", 0.6211, 0.7434, 0.0846], ["Ga", 0.3629, 0.0829, 0.3307], ["O", 0.0678, 0.9784, 0.6325], ["O", 0.043, 0.177, 0.2507], ["O", 0.4331, 0.4748, 0.6358], ["O", 0.3237, 0.5661, 0.4694], ["O", 0.4317, 0.1961, 0.0718], ["O", 0.9634, 0.9003, 0.0658], ["Mg", 0.8994, 0.2177, 0.7796], ["Mg", 0.2277, 0.695, 0.4655], ["O", 0.0112, 0.7325, 0.6815], ["Mg", 0.5092, 0.7986, 0.353], ["O", 0.1955, 0.2791, 0.0466], ["Ga", 0.951, 0.0254, 0.9765], ["Ga", 0.0912, 0.2744, 0.6177], ["O", 0.4371, 0.948, 0.9874], ["Mg", 0.2451, 0.6801, 0.9484], ["Mg", 0.3667, 0.9042, 0.5616], ["Mg", 0.7706, 0.2162, 0.0814], ["O", 0.8194, 0.33, 0.1904], ["Ga", 0.1102, 0.8293, 0.07], ["O", 0.8556, 0.3549, 0.8906], ["O", 0.0663, 0.2144, 0.7598], ["Ga", 0.851, 0.4819, 0.1835], ["Ga", 0.2816, 0.3975, 0.9886], ["O", 0.7437, 0.1918, 0.3594], ["Ga", 0.7059, 0.3322, 0.8597], ["Mg", 0.5351, 0.0983, 0.9965], ["Ga", 0.5178, 0.3559, 0.5727], ["O", 0.1166, 0.8074, 0.4308], ["O", 0.0266, 0.4142, 0.6457], ["O", 0.7296, 0.2209, 0.7522], ["O", 0.8363, 0.5837, 0.0692], ["Mg", 0.1087, 0.83, 0.5963], ["Mg", 0.4821, 0.6005, 0.5336], ["O", 0.2417, 0.3175, 0.6185], ["Mg", 0.4243, 0.5691, 0.0457], ["O", 0.5376, 0.069, 0.8321], ["O", 0.5232, 0.8463, 0.1844], ["O", 0.271, 0.0991, 0.7862], ["O", 0.4382, 0.4222, 0.9701], ["O", 0.298, 0.2149, 0.2833], ["Mg", 0.7254, 0.3677, 0.3673], ["O", 0.028, 0.5499, 0.8783], ["O", 0.5158, 0.6334, 0.3718], ["O", 0.6664, 0.0763, 0.5997], ["Ga", 0.4015, 0.0161, 0.7758], ["O", 0.2906, 0.9891, 0.4298], ["O", 0.5709, 0.3272, 0.2417], ["Ga", 0.3516, 0.6072, 0.3133], ["Mg", 0.8567, 0.714, 0.6478], ["Mg", 0.4425, 0.4105, 0.7958], ["O", 0.9007, 0.1208, 0.0894], ["O", 0.1784, 0.6102, 0.2986], ["Mg", 0.9007, 0.2424, 0.3112], ["Mg", 0.5257, 0.3253, 0.0703], ["O", 0.4232, 0.0521, 0.6175], ["O", 0.656, 0.3451, 0.5184], ["O", 0.4147, 0.3333, 0.4567]]}, "structure_after_r2scan": {"lattice_angstrom": [[12.081, 0.045, 0.115], [0.045, 11.37, -0.006], [0.115, -0.006, 11.499]], "sites_fractional": [["Mg", 0.0345, 0.968, 0.814], ["O", 0.2789, 0.7922, 0.0466], ["Mg", 0.3193, 0.228, 0.7638], ["Mg", 0.3447, 0.666, 0.6812], ["O", 0.4151, 0.6418, 0.8897], ["O", 0.6369, 0.7272, 0.8926], ["Ga", 0.4976, 0.7765, 0.8689], ["O", 0.1217, 0.8045, 0.8655], ["O", 0.9728, 0.5316, 0.4302], ["O", 0.8737, 0.9758, 0.8835], ["Mg", 0.8851, 0.7829, 0.1279], ["Mg", 0.0271, 0.2838, 0.1357], ["Ga", 0.5283, 0.1348, 0.6912], ["O", 0.1308, 0.9029, 0.2145], ["O", 0.2105, 0.3268, 0.8556], ["O", 0.1513, 0.3719, 0.4016], ["Mg", 0.621, 0.0371, 0.4315], ["Ga", 0.077, 0.6732, 0.7826], ["O", 0.872, 0.1374, 0.6326], ["O", 0.5093, 0.1111, 0.3406], ["Mg", 0.6522, 0.8341, 0.5925], ["Mg", 0.0791, 0.5738, 0.0531], ["Mg", 0.8337, 0.6273, 0.4292], ["O", 0.529, 0.8932, 0.4975], ["Mg", 0.1446, 0.1705, 0.9282], ["Mg", 0.0612, 0.7472, 0.2729], ["Ga", 0.6018, 0.1795, 0.2292], ["O", 0.6577, 0.068, 0.1147], ["O", 0.8345, 0.6775, 0.7994], ["O", 0.6152, 0.6787, 0.64], ["Mg", 0.7542, 0.0553, 0.7283], ["Mg", 0.138, 0.4445, 0.7641], ["O", 0.897, 0.7464, 0.2941], ["O", 0.4215, 0.8479, 0.7509], ["Mg", 0.4161, 0.3272, 0.2912], ["O", 0.848, 0.3168, 0.4613], ["O", 0.5725, 0.5595, 0.0887], ["O", 0.2174, 0.5974, 0.7619], ["O", 0.0112, 0.4716, 0.1791], ["Mg", 0.7411, 0.242, 0.5762], ["O", 0.7488, 0.8889, 0.7119], ["O", 0.0887, 0.0026, 0.9835], ["O", 0.4745, 0.2873, 0.7248], ["O", 0.3405, 0.7673, 0.3251], ["O", 0.6556, 0.2873, 0.9864], ["Mg", 0.0094, 0.0079, 0.2598], ["Ga", 0.828, 0.8689, 0.3753], ["Mg", 0.7669, 0.8347, 0.8701], ["O", 0.9108, 0.0046, 0.4018], ["O", 0.8115, 0.5389, 0.5924], ["Mg", 0.3177, 0.1572, 0.1022], ["Ga", 0.7232, 0.5997, 0.7135], ["Ga", 0.2672, 0.4022, 0.4993], ["O", 0.0384, 0.7348, 0.0931], ["Ga", 0.232, 0.8847, 0.3345], ["Ga", 0.9645, 0.0474, 0.547], ["Mg", 0.5848, 0.5317, 0.2565], ["O", 0.2718, 0.7855, 0.5866], ["O", 0.2354, 0.5444, 0.0255], ["Mg", 0.8796, 0.543, 0.8977], ["O", 0.7975, 0.7826, 0.506], ["Mg", 0.1492, 0.2069, 0.3628], ["O", 0.0886, 0.1393, 0.5103], ["O", 0.6905, 0.909, 0.3205], ["O", 0.7489, 0.5265, 0.3086], ["Ga", 0.6579, 0.9147, 0.163], ["Ga", 0.3965, 0.876, 0.1067], ["O", 0.3351, 0.0003, 0.184], ["O", 0.6433, 0.4925, 0.8096], ["O", 0.7372, 0.8074, 0.0688], ["Ga", 0.9186, 0.4315, 0.5455], ["Ga", 0.0812, 0.4907, 0.3255], ["O", 0.3942, 0.4916, 0.2202], ["Ga", 0.6768, 0.6585, 0.0313], ["Ga", 0.368, 0.0785, 0.3235], ["O", 0.9994, 0.9306, 0.6508], ["O", 0.0237, 0.1764, 0.266], ["O", 0.4428, 0.5161, 0.6539], ["O", 0.3038, 0.5568, 0.4776], ["O", 0.4751, 0.2109, 0.1163], ["O", 0.901, 0.9574, 0.1495], ["Mg", 0.9122, 0.2466, 0.7761], ["Mg", 0.1983, 0.6826, 0.4694], ["O", 0.0313, 0.6989, 0.6373], ["Mg", 0.5059, 0.8041, 0.3537], ["O", 0.1875, 0.2698, 0.0737], ["Ga", 0.9341, 0.0345, 0.017], ["Ga", 0.0988, 0.2327, 0.6374], ["O", 0.4661, 0.9089, 0.9662], ["Mg", 0.2559, 0.6824, 0.9127], ["Mg", 0.3816, 0.9189, 0.58], ["Mg", 0.8134, 0.2774, 0.0296], ["O", 0.8442, 0.3236, 0.1865], ["Ga", 0.1356, 0.8579, 0.0468], ["O", 0.8503, 0.3762, 0.8888], ["O", 0.0688, 0.1496, 0.7739], ["Ga", 0.8492, 0.4857, 0.1914], ["Ga", 0.2632, 0.3879, 0.9897], ["O", 0.7118, 0.1772, 0.345], ["Ga", 0.7021, 0.3523, 0.8463], ["Mg", 0.5691, 0.1348, 0.9887], ["Ga", 0.4891, 0.3686, 0.5874], ["O", 0.1123, 0.8215, 0.4224], ["O", 0.0022, 0.3647, 0.6672], ["O", 0.7367, 0.2324, 0.753], ["O", 0.8187, 0.582, 0.0596], ["Mg", 0.1191, 0.8395, 0.5916], ["Mg", 0.5403, 0.5865, 0.5325], ["O", 0.2253, 0.3268, 0.6362], ["Mg", 0.4021, 0.5652, 0.057], ["O", 0.5563, 0.069, 0.8334], ["O", 0.5238, 0.8332, 0.1839], ["O", 0.3138, 0.1123, 0.9124], ["O", 0.417, 0.4103, 0.969], ["O", 0.2933, 0.2108, 0.281], ["Mg", 0.7044, 0.3587, 0.373], ["O", 0.0375, 0.5498, 0.8848], ["O", 0.514, 0.6295, 0.374], ["O", 0.6408, 0.1004, 0.5901], ["Ga", 0.4063, 0.9984, 0.8385], ["O", 0.2968, 0.9909, 0.4326], ["O", 0.5824, 0.3538, 0.2503], ["Ga", 0.3517, 0.6035, 0.3254], ["Mg", 0.8846, 0.7899, 0.6536], ["Mg", 0.4773, 0.4871, 0.8208], ["O", 0.9543, 0.1949, 0.0042], ["O", 0.1702, 0.6171, 0.3032], ["Mg", 0.8712, 0.2039, 0.3281], ["Mg", 0.5388, 0.3698, 0.0758], ["O", 0.3834, 0.0724, 0.6827], ["O", 0.6275, 0.378, 0.527], ["O", 0.4011, 0.3335, 0.4633]]}, "run_times": ["r²SCAN and HSE06 on the channel in our DFT code, 2 runs (3 to 12 atoms): 24 to 45 s each on 16 vCPUs (AMD EPYC, Intel Xeon).", "melt, quench and vibrations of the glass with PET-MAD, 6 runs (132 atoms): 2,598 to 3,046 s each on 4 vCPUs (AMD EPYC).", "r²SCAN relaxation of the glass in our DFT code, 6 runs (132 atoms): 172 to 951 s each on 16 vCPUs (AMD EPYC, Intel Xeon).", "levels of the glass in our DFT code, once with HSE06 and twice with dielectric-dependent PBE0, 6 runs (132 atoms): 370 to 1,791 s each on 16 vCPUs (AMD EPYC, Intel Xeon).", "melt and quench of the film with PET-MAD, 16 runs (166 atoms): 1,949 to 3,165 s each on 4 vCPUs (AMD EPYC).", "relaxation of the sheet on the film with PET-MAD and D3, 16 runs (202 atoms): 520 to 749 s each on 4 vCPUs (AMD EPYC).", "r²SCAN+rVV10 relaxation of the stack in our DFT code, 16 runs (202 atoms): 81 to 193 s each on 16 vCPUs (AMD EPYC, Intel Xeon)."]}